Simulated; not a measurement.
{"material": "amorphous La₀.₇Al₀.₃O₁.₅ on InSb", "family": "amorphous insulators on silicon, germanium and other cubic channels", "design": {"channel": "InSb", "host": "La", "guest": "Al", "share": 0.3, "nitrogen": 0}, "what": "one cell of amorphous La₀.₇Al₀.₃O₁.₅", "formula": "Al12La28O60", "method": "Quenched from the melt with the learned potential PET-MAD, which also gave the vibrations, and relaxed with its cell in r²SCAN (our DFT code). The gap with vibrations is from one snapshot, so its difference from the gap at rest is noisy. A gap is at Γ. It passes over one filled level for every 20 anions, and up to as many empty ones that are spread over fewer than ten atoms. The optical permittivity is from r²SCAN in VASP.", "check_against_measurements": {"summary": "This method failed its check, against internal photoemission from one group on 12 channels and photoemission from seven groups on silicon. Between channels, a change in the insulator's conduction edge over the channel's valence edge was 0.68 eV off (root mean square), where 0.5 was allowed and predicting no change gives 0.70. A change of insulator was 0.69 eV off for electrons, against 0.64, and 0.87 for holes, against 0.92. Without silica, both were about twice as far off as predicting no change. Against internal photoemission, the conduction edges of insulators other than silica lay 0.5 eV too low on silicon, on average, and 0.5 eV too high on germanium. Barriers for holes were 0.7 eV too high on average, and Al₂O₃'s and HfO₂'s on silicon 0.9 to 2.3 eV too high. Nine of the alloy channels weren't compared, SiGe among them. The channel's gap, which the barrier for electrons subtracts, is unchecked, as are the density, the permittivity and the bonds.", "properties": {}}, "caveats": ["By our own rule, a cell is partly crystallised if its cations' strongest Bragg peak is over half a perfect crystal's. Glassy ones have 0.15 to 0.4 of it, and some lie between.", "The hybrid's gaps of these glasses can miss those of real films by about 2 eV either way. Silica's is 9.9 eV against a measured 8.9 (Afanas'ev and Stesmans, 2000)."], "quench_ps": 13.8, "partly_crystallised": false, "density_g_cm3": 5.592, "optical_permittivity_zz": 3.9, "gap_ev": {"r2scan": 4.242, "hse06": 5.269, "dielectric_dependent_pbe0": 6.067, "dielectric_dependent_pbe0_with_vibrations": 5.41}, "cations": {"Al": {"anions_around": 4.083, "median_bond_angstrom": 1.768}, "La": {"anions_around": 6.857, "median_bond_angstrom": 2.497}}, "largest_force_left_ev_angstrom": 0.041, "structure_from_learned_potential": {"lattice_angstrom": [[11.582, 0.0, 0.0], [0.0, 11.582, 0.0], [0.0, 0.0, 11.582]], "sites_fractional": [["O", 0.8549, 0.9796, 0.0867], ["Al", 0.7048, 0.4432, 0.4449], ["La", 0.7929, 0.6731, 0.2145], ["O", 0.3779, 0.7677, 0.1402], ["Al", 0.3772, 0.8719, 0.024], ["O", 0.6747, 0.1558, 0.055], ["La", 0.4383, 0.2373, 0.6606], ["Al", 0.5142, 0.0037, 0.4383], ["O", 0.9289, 0.8434, 0.8518], ["La", 0.7555, 0.29, 0.6955], ["La", 0.3189, 0.3967, 0.1265], ["O", 0.6452, 0.9593, 0.5125], ["O", 0.285, 0.2196, 0.9866], ["O", 0.2296, 0.1995, 0.6985], ["O", 0.0083, 0.4871, 0.4697], ["La", 0.9819, 0.1156, 0.2349], ["O", 0.419, 0.8989, 0.3838], ["O", 0.6008, 0.5555, 0.8605], ["La", 0.0787, 0.7188, 0.7824], ["O", 0.7921, 0.5498, 0.3714], ["O", 0.2012, 0.1889, 0.2051], ["La", 0.5009, 0.6297, 0.0325], ["O", 0.8394, 0.3228, 0.9041], ["O", 0.4266, 0.0843, 0.8048], ["O", 0.8792, 0.2769, 0.1848], ["O", 0.0587, 0.715, 0.577], ["O", 0.245, 0.3899, 0.5572], ["O", 0.4059, 0.4354, 0.779], ["O", 0.5105, 0.3831, 0.0126], ["La", 0.7348, 0.1569, 0.4212], ["La", 0.0155, 0.8622, 0.3974], ["La", 0.7669, 0.6968, 0.8737], ["O", 0.4294, 0.7984, 0.9033], ["O", 0.0038, 0.0889, 0.7773], ["O", 0.0619, 0.0002, 0.5621], ["O", 0.8571, 0.0139, 0.3396], ["La", 0.987, 0.4373, 0.2482], ["O", 0.7131, 0.4879, 0.6046], ["La", 0.5632, 0.9543, 0.7145], ["La", 0.4718, 0.7065, 0.3478], ["O", 0.0578, 0.113, 0.0161], ["O", 0.2407, 0.0596, 0.4072], ["O", 0.4348, 0.052, 0.5604], ["La", 0.2021, 0.0648, 0.8469], ["Al", 0.1536, 0.219, 0.0633], ["O", 0.8202, 0.3385, 0.4827], ["La", 0.1931, 0.5873, 0.4816], ["La", 0.9832, 0.46, 0.9312], ["Al", 0.0111, 0.1282, 0.6301], ["O", 0.3783, 0.6384, 0.5003], ["La", 0.5297, 0.6028, 0.6276], ["La", 0.6634, 0.9724, 0.1636], ["O", 0.0706, 0.6716, 0.9876], ["La", 0.8692, 0.6135, 0.5629], ["O", 0.6704, 0.8176, 0.3009], ["O", 0.494, 0.5313, 0.2156], ["La", 0.0166, 0.8746, 0.046], ["La", 0.1813, 0.6849, 0.1677], ["O", 0.4646, 0.9862, 0.0736], ["O", 0.2804, 0.6452, 0.7675], ["O", 0.2263, 0.8776, 0.7568], ["O", 0.399, 0.3278, 0.3005], ["La", 0.4902, 0.1668, 0.9703], ["Al", 0.5312, 0.4198, 0.8648], ["O", 0.6175, 0.22, 0.5763], ["O", 0.8624, 0.1302, 0.5902], ["Al", 0.6997, 0.8301, 0.4508], ["O", 0.857, 0.5092, 0.0962], ["La", 0.2398, 0.2523, 0.3996], ["Al", 0.2863, 0.5102, 0.8371], ["La", 0.2894, 0.9886, 0.2337], ["Al", 0.5178, 0.4172, 0.3196], ["Al", 0.3439, 0.7821, 0.7789], ["La", 0.7179, 0.3491, 0.1043], ["O", 0.1879, 0.5114, 0.2633], ["O", 0.6152, 0.7147, 0.4967], ["O", 0.675, 0.7336, 0.0557], ["O", 0.2331, 0.9179, 0.0174], ["Al", 0.1689, 0.3364, 0.6766], ["O", 0.5728, 0.0752, 0.3191], ["O", 0.0945, 0.9441, 0.2224], ["La", 0.8573, 0.1213, 0.9358], ["O", 0.103, 0.3635, 0.0737], ["O", 0.8422, 0.807, 0.4954], ["O", 0.0348, 0.2717, 0.3762], ["O", 0.6574, 0.3531, 0.3096], ["Al", 0.9701, 0.3432, 0.4928], ["O", 0.3104, 0.5406, 0.986], ["O", 0.7048, 0.7992, 0.7278], ["O", 0.1577, 0.4354, 0.7938], ["O", 0.7336, 0.0541, 0.7901], ["La", 0.8578, 0.9385, 0.6801], ["O", 0.582, 0.2904, 0.8066], ["O", 0.0301, 0.2862, 0.622], ["La", 0.274, 0.9181, 0.5438], ["O", 0.9809, 0.7306, 0.2249], ["O", 0.4334, 0.8104, 0.663], ["O", 0.2019, 0.7665, 0.3625], ["O", 0.9148, 0.5895, 0.7777], ["O", 0.5505, 0.4805, 0.4519]]}, "structure_after_r2scan": {"lattice_angstrom": [[11.256, 0.071, 0.241], [0.071, 11.585, 0.109], [0.241, 0.109, 11.785]], "sites_fractional": [["O", 0.8701, 0.9622, 0.0626], ["Al", 0.6853, 0.4344, 0.4718], ["La", 0.7911, 0.6417, 0.2316], ["O", 0.3872, 0.7715, 0.1301], ["Al", 0.4068, 0.8746, 0.0128], ["O", 0.687, 0.1512, 0.0514], ["La", 0.4363, 0.2674, 0.6471], ["Al", 0.5041, 0.0284, 0.4129], ["O", 0.9371, 0.8335, 0.8174], ["La", 0.7585, 0.2757, 0.6992], ["La", 0.3328, 0.3811, 0.1329], ["O", 0.6262, 0.9646, 0.4904], ["O", 0.305, 0.2106, 0.0141], ["O", 0.2463, 0.2567, 0.7598], ["O", 0.0064, 0.5347, 0.5527], ["La", 0.9857, 0.0644, 0.2108], ["O", 0.4108, 0.9149, 0.3711], ["O", 0.6108, 0.5628, 0.8747], ["La", 0.0801, 0.6917, 0.7424], ["O", 0.7586, 0.5532, 0.403], ["O", 0.1573, 0.2093, 0.213], ["La", 0.5129, 0.6206, 0.0456], ["O", 0.8424, 0.3137, 0.8937], ["O", 0.4312, 0.0896, 0.7847], ["O", 0.8703, 0.2376, 0.2317], ["O", 0.0698, 0.8139, 0.5726], ["O", 0.255, 0.3855, 0.5658], ["O", 0.4129, 0.453, 0.7904], ["O", 0.5253, 0.3813, 0.0162], ["La", 0.7532, 0.157, 0.4147], ["La", 0.018, 0.8186, 0.3736], ["La", 0.762, 0.7247, 0.8767], ["O", 0.4507, 0.8004, 0.8917], ["O", 0.0095, 0.0824, 0.7724], ["O", 0.1641, 0.1033, 0.5858], ["O", 0.8427, 0.9895, 0.3191], ["La", 0.0054, 0.3966, 0.2334], ["O", 0.6781, 0.4781, 0.6246], ["La", 0.5728, 0.9719, 0.6898], ["La", 0.4539, 0.7131, 0.3489], ["O", 0.0688, 0.1132, 0.0073], ["O", 0.1467, 0.0004, 0.3664], ["O", 0.3998, 0.1033, 0.5016], ["La", 0.2212, 0.0814, 0.8367], ["Al", 0.1551, 0.2206, 0.0617], ["O", 0.825, 0.3506, 0.5046], ["La", 0.1927, 0.5444, 0.4394], ["La", 0.9617, 0.4623, 0.9276], ["Al", 0.0289, 0.1546, 0.6414], ["O", 0.3453, 0.6452, 0.506], ["La", 0.4851, 0.6072, 0.6348], ["La", 0.6793, 0.9603, 0.1652], ["O", 0.0622, 0.6774, 0.9697], ["La", 0.8089, 0.6268, 0.5882], ["O", 0.6571, 0.8005, 0.3006], ["O", 0.4985, 0.5219, 0.2369], ["La", 0.0532, 0.8796, 0.9742], ["La", 0.1729, 0.6646, 0.1411], ["O", 0.5033, 0.9787, 0.0566], ["O", 0.297, 0.6577, 0.7757], ["O", 0.2032, 0.8751, 0.7839], ["O", 0.3853, 0.3179, 0.3161], ["La", 0.5073, 0.1596, 0.9549], ["Al", 0.5436, 0.4265, 0.8684], ["O", 0.6249, 0.1953, 0.5834], ["O", 0.8997, 0.123, 0.5697], ["Al", 0.6844, 0.8291, 0.4439], ["O", 0.8467, 0.4749, 0.1149], ["La", 0.2281, 0.2096, 0.4127], ["Al", 0.2888, 0.5259, 0.8529], ["La", 0.2743, 0.9428, 0.2212], ["Al", 0.5037, 0.4071, 0.3439], ["Al", 0.3411, 0.8014, 0.7885], ["La", 0.7077, 0.324, 0.1376], ["O", 0.2001, 0.4935, 0.2437], ["O", 0.5956, 0.7188, 0.5084], ["O", 0.6858, 0.7221, 0.0677], ["O", 0.265, 0.9371, 0.0058], ["Al", 0.1694, 0.3657, 0.6931], ["O", 0.5896, 0.0912, 0.3017], ["O", 0.0863, 0.8694, 0.1725], ["La", 0.8606, 0.1149, 0.926], ["O", 0.1005, 0.3634, 0.0499], ["O", 0.8319, 0.8041, 0.4829], ["O", 0.0669, 0.3473, 0.4151], ["O", 0.6515, 0.3466, 0.3404], ["Al", 0.9726, 0.3885, 0.528], ["O", 0.3102, 0.5444, 0.9994], ["O", 0.7155, 0.8078, 0.7087], ["O", 0.1517, 0.4779, 0.7951], ["O", 0.7379, 0.0596, 0.7798], ["La", 0.8826, 0.9336, 0.6579], ["O", 0.5811, 0.2958, 0.8037], ["O", 0.0243, 0.3114, 0.653], ["La", 0.2541, 0.9213, 0.545], ["O", 0.9918, 0.6418, 0.2682], ["O", 0.4126, 0.8433, 0.66], ["O", 0.2248, 0.7455, 0.3276], ["O", 0.8933, 0.5947, 0.7844], ["O", 0.5175, 0.4528, 0.483]]}, "run_times": ["r²SCAN and HSE06 on the channel's crystal in our DFT code (8 atoms): 59 s on 16 vCPUs (AMD EPYC).", "melt, quench and vibrations of the glass with PET-MAD, 6 runs (100 atoms): 1,392 to 1,941 s each on 4 vCPUs (AMD EPYC).", "r²SCAN relaxation of the glass in our DFT code, 6 runs (100 atoms): 110 to 1,092 s each on 16 vCPUs (AMD EPYC, Intel Xeon).", "levels of the glass in our DFT code, once with HSE06 and twice with dielectric-dependent PBE0, 6 runs (100 atoms): 223 to 820 s each on 16 vCPUs (AMD EPYC, Intel Xeon).", "melt and quench of the insulator on the channel with PET-MAD, 10 runs (275 atoms): 590 to 1,672 s each on 16 vCPUs (AMD EPYC, Intel Xeon).", "r²SCAN relaxation of the stack in our DFT code, 10 runs (275 atoms): 426 to 1,100 s each on 16 vCPUs (AMD EPYC)."]}